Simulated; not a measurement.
{"formula": "SmAgSi", "space_group": "P-62m", "property": "surface energy and work function", "of": {"face": "(1 0 -1 0)", "terminations": ["SmAgSi, with Ag at 1.54 Å beneath it as cut", "Ag, with Si at 0.53 Å beneath it as cut"]}, "method": {"name": "r²SCAN on a slab", "program": "our DFT code", "known_error": "In our r²SCAN tests, work functions were 0.2 eV too low on average and up to 0.7 (37 faces of 16 crystals), and five elements' mean surface energies within 21% of measurement; compounds' are untested."}, "notes": ["The surface stress is rough: in our test on one face of a metal, it went from 0.8 to 1.9 N/m with the mesh and the thickness.", "The cut breaks 13.2 Sm–Ag (3.35 Å), 9.9 Ag–Si (2.73 to 2.77 Å), 9.9 Sm–Si (2.97 to 3.02 Å), 6.6 Ag–Ag (3.07 Å) and 6.6 Sm–Sm (3.72 Å) bonds per nm², for the two new faces together.", "The slab's two sides differ, so its energy and stress are their means, and any pair of numbers is in the order of the terminations.", "The slab is bare and stoichiometric. A learned potential (PET-OMat) chose its cut and starting positions, from which r²SCAN relaxed it, with its middle held. A reconstruction may have been missed, and no other thickness was tried.", "The remaining notes are on the crystal's structure and ground state.", "Sm is calculated as trivalent, with its 4f electrons held in the core, so their moment and levels are left out. Its PAW file is pslibrary's, regenerated with an added f projector that was set by agreement with VASP."], "values": {"mean_surface_energy_J_per_m2": 1.41, "work_function_eV": [3.28, 3.88], "mean_tensile_surface_stress_averaged_over_directions_N_per_m": 0.6, "outer_atoms_move_out_from_slab_middle_A": [{"Ag": -0.24, "Si": -0.05, "Sm": -0.02}, {"Ag": -0.23}]}, "structure": {"cell": {"a": 7.14, "c": 4.259}, "sites": [["Sm", "3f", 0.4163, 0, 0], ["Ag", "3g", 0.7516, 0, 0.5], ["Si", "1a", 0, 0, 0], ["Si", "2d", "1/3", "2/3", 0.5]], "relaxed_in": "r²SCAN", "starting_structure": "a calculated one from the Materials Project", "slab": {"atoms": 27, "thickness_A": 18.6, "surface_cell": {"a": 4.26, "b": 7.14, "gamma": 90.0}}}, "ground_state": {"method": "r²SCAN", "program": "our DFT code", "energy_above_hull_meV_per_atom": 0, "magnetic_order_without_4f_moments": "none"}, "notes_on_the_results": {"notes": ["Another cut of this face gives 1.43 J/m², as the mean of its two sides.", "Another cut of this face gives 1.41 J/m²."]}, "run_times": {"this_property": ["The learned potential PET-OMat, first guess at the structure, which DFT may not use (9 atoms): 12 s on 4 vCPUs (AMD EPYC).", "The learned potential PET-OMat, screening and relaxations of candidate slabs, 3 runs (at most 112 atoms): from 26 s (1 face) to 3.8 min (11 faces) on 16 vCPUs, summing to 5.2 min.", "Our DFT code, r²SCAN relaxation in a fixed cell, 5 runs (cell with vacuum): from 45 s (27 atoms, 36 k-points, 5 steps) to 4.1 min (54 atoms, 30 k-points, 5 steps) on 16 vCPUs, summing to 9.1 min.", "Our DFT code, r²SCAN single point, 6 runs: from 28 s (27 atoms, 64 k-points, cell with vacuum) to 3.8 min (54 atoms, 56 k-points, cell with vacuum) on 16 vCPUs (Intel Xeon), summing to 12 min.", "Our DFT code, r²SCAN single point, 3 runs (9 atoms): from 38 s (1,024 k-points) to 2.4 min (1,176 k-points) on 4 vCPUs (Intel Xeon), summing to 5.2 min.", "Together these used 7.5 vCPU-hours.", "These runs were for 5 cuts of its faces together."]}}